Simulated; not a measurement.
{"material": "amorphous SiO₂/largely crystalline HfO₂ with an oxide layer of 75% Sr and 25% Tc", "family": "dipole layers between amorphous silica and largely crystalline hafnia", "design": {"dopant": "Tc", "codopant": "Sr", "share": 75}, "added_cations_1e14_per_cm2": {"Sr": 5.44, "Tc": 1.81}, "method": "Learned potentials made this structure. NEP89 quenched the two films, and PET-MAD relaxed them, and then, with every mass set to 25 u, melted the middle of the stack at 5000 K, held it at 3200 K for 4.5 ps, cooled it to 1400 K in 9 ps and then to 100 K, and relaxed it. r²SCAN at 500 eV (PAW, Γ point, dipole correction) then relaxed it for up to 12 steps, towards 0.12 eV/Å. Atoms tagged 0 stayed where the potentials put them, and those tagged 2 moved as one body. The undoped stacks' and crystalline oxides' values were calculated beforehand in the DFT code, with the same PAW files. A threshold shift is the vacuum step of a blank, which is the same stack with a layer of HfO₂, less this stack's. In trials with Tc alone, no chain of bonds joined the silica to the hafnia in 8 of 11 cells. The shift of such a cell is that of two separate faces with the oxide between them, and not of a bonded gate stack.", "check_against_measurements": "This method missed its check: for six elements, differences between mean shifts were 0.32 V off, where 0.25 was allowed and predicting no change gives 0.44. That supports a large change's direction, and not its size. The other quantities are unchecked. Measured with Sr alone, in other stacks: the most negative of five caps of unknown dose (Kirsch et al., Applied Physics Letters, 2008), whose shifts were 0.25 to 0.6 V in size (Sivasubramani et al., VLSI Symposium 2007). No measured shift was compared for Tc.", "limits": "There is no silicon channel, gate metal or fixed charge, and the layer was put at the interface by hand. The potentials have no explicit long-range electrostatics. PET-MAD's energies favour large dipoles more than r²SCAN's do, so it probably exaggerates differences between layers. The slab's free faces can set its gap. The melt's height is fixed by an assumed volume for each oxide, which the added thickness mostly repeats.", "note": "This is one small glass. Its step scatters from glass to glass by 0.6 to 1.2 V, depending on the layer, so only the mean of many is a prediction. A state's shares are as the DFT code divides it among the atoms, and another division would give other shares.", "zero_of_the_shifts": "The blank only adds HfO₂ to HfO₂, which should shift nothing, yet its vacuum step lies 0.26 ± 0.05 V from that of the stack with no layer, for an unknown cause. So the zero of these shifts is unsure by about that much, and those from the blank were mostly more negative than the measured ones.", "threshold_shift_of_all_cells_V": {"mean": -0.883, "standard_error": 0.09, "cells": 110, "mean_from_the_stack_with_no_layer": -0.602}, "r2SCAN": {"vacuum_step_hafnia_less_silica_eV": -0.205, "slab_gap_eV": 0.293, "highest_filled_state_shares": {"O": 0.94, "Si": 0.0, "Hf": 0.05, "Tc": 0.0, "Sr": 0.0}, "lowest_empty_state_shares": {"O": 0.48, "Si": 0.01, "Hf": 0.01, "Tc": 0.49, "Sr": 0.0}, "threshold_shift_V": -0.793, "largest_force_left_eV_per_angstrom": 0.075, "dopants": {"Sr": {"effective_coordination_number": 5.79, "oxygen_bond_angstrom": 2.579, "share_of_its_oxygens_on_Si": 0.18, "share_of_its_oxygens_on_Hf": 0.75}, "Tc": {"effective_coordination_number": 5.1, "oxygen_bond_angstrom": 1.813, "share_of_its_oxygens_on_Si": 0.5, "share_of_its_oxygens_on_Hf": 0.2}}, "Si_O_Si_bridges": 44, "oxygens_on_one_Si": 8, "O_O_bonds": 0}, "structure_from_the_learned_potentials": {"cell_angstrom": [10.5, 10.5, 30.0], "elements": "O O Si Si Si Si O Si O O O Si O O O O O O O O Si Si Si Si O O O O O O O Si O O O O O O Si O Si O O O Si Si Si Si O O Si Si Si O O O Si O O O O O O Si Si Si O O O O O O Hf O O O Hf O Hf O O Hf Hf O Hf O O O O Hf O Hf Hf O O O O O O O O O O O O O O O O Hf O O Hf Hf O Hf O O O O Hf Hf Hf O Hf Hf Hf Hf O O O O O O Hf O O O O Hf Hf O O Hf O Tc Sr O Sr O Sr O O O O O Sr Sr O O O Tc O O Sr", "tags": "010000111110011101010010010000100010011011011011111011111011000100110000112111222221222122211122112221212111111212222112121212211211222112112121111111111111111111111", "positions_angstrom": [[1.488, 1.186, 6.98], [3.957, 1.637, 9.833], [5.208, 3.607, 6.324], [2.001, 6.512, 8.545], [0.108, 1.765, 7.675], [2.524, 10.424, 6.754], [10.429, 3.665, 11.286], [7.864, 0.947, 12.057], [5.659, 4.234, 12.731], [3.773, 7.868, 11.928], [6.838, 2.168, 11.831], [10.142, 4.735, 7.974], [2.964, 9.984, 8.273], [9.741, 8.708, 10.156], [4.654, 9.704, 10.377], [7.325, 10.203, 12.939], [0.076, 7.246, 5.181], [9.189, 8.367, 12.722], [6.92, 10.474, 6.193], [2.333, 5.912, 12.671], [5.449, 0.636, 6.527], [6.545, 5.991, 6.466], [4.296, 3.383, 13.273], [3.738, 6.014, 6.189], [5.057, 3.62, 7.941], [6.66, 4.09, 10.095], [7.717, 6.801, 5.71], [5.443, 2.107, 5.847], [2.614, 6.814, 5.357], [1.752, 9.341, 5.822], [2.303, 6.964, 10.03], [5.653, 4.68, 9.004], [9.348, 0.839, 7.165], [1.266, 7.563, 7.549], [7.276, 8.492, 10.961], [9.539, 5.99, 7.154], [3.376, 6.123, 7.774], [0.84, 1.414, 11.854], [9.414, 4.838, 10.884], [9.103, 8.836, 6.296], [4.098, 9.446, 11.881], [0.035, 1.682, 9.298], [10.342, 3.314, 7.194], [9.061, 1.613, 12.894], [6.818, 3.775, 11.675], [9.23, 7.217, 6.11], [3.502, 3.126, 10.34], [7.566, 8.605, 12.607], [4.26, 4.55, 9.949], [9.161, 4.611, 9.284], [0.699, 2.434, 10.584], [4.172, 0.146, 9.152], [2.343, 7.103, 11.654], [8.177, 4.612, 11.934], [9.991, 6.304, 11.197], [1.153, 8.187, 11.948], [10.143, 7.893, 11.508], [7.96, 9.428, 8.39], [1.971, 3.114, 9.876], [8.266, 0.387, 10.588], [6.523, 4.466, 5.898], [3.907, 4.44, 5.761], [3.986, 0.092, 6.007], [8.268, 9.38, 9.971], [1.427, 7.761, 5.932], [8.323, 10.082, 6.963], [6.876, 7.637, 13.648], [2.354, 9.592, 14.751], [5.176, 6.732, 5.999], [1.083, 5.178, 8.585], [6.45, 5.825, 8.117], [5.37, 0.556, 8.146], [6.536, 9.11, 19.721], [5.99, 2.736, 20.379], [7.557, 4.247, 22.997], [9.319, 0.383, 21.216], [7.418, 6.393, 20.623], [9.008, 2.524, 19.774], [7.557, 8.028, 24.376], [0.562, 6.782, 22.795], [4.057, 4.253, 23.007], [5.808, 5.364, 23.28], [4.055, 8.031, 24.382], [4.311, 0.436, 15.702], [5.807, 0.12, 23.289], [0.557, 4.252, 23.006], [9.307, 1.482, 24.769], [6.45, 1.998, 17.074], [2.306, 1.487, 24.776], [4.057, 2.783, 24.4], [5.807, 1.484, 24.766], [2.258, 4.695, 19.5], [7.533, 1.514, 20.668], [3.516, 3.108, 19.446], [2.307, 9.179, 24.813], [2.307, 3.932, 24.819], [3.711, 5.92, 18.67], [6.232, 9.076, 17.418], [9.303, 3.928, 24.818], [0.56, 9.506, 22.996], [4.049, 1.534, 22.813], [8.214, 8.14, 19.951], [2.306, 6.737, 24.76], [5.644, 7.322, 19.11], [7.556, 1.53, 22.811], [5.778, 8.146, 21.316], [2.943, 6.904, 16.005], [7.756, 5.308, 18.943], [3.422, 9.127, 17.408], [5.43, 0.406, 17.358], [0.651, 5.703, 18.834], [4.045, 6.782, 22.796], [9.594, 4.414, 19.09], [0.559, 8.029, 24.381], [5.809, 9.175, 24.808], [2.307, 0.125, 23.294], [7.557, 9.502, 22.99], [0.803, 3.442, 20.172], [7.309, 0.377, 19.022], [4.055, 9.506, 22.996], [4.543, 7.356, 17.37], [0.557, 2.782, 24.401], [2.374, 9.863, 19.026], [9.308, 6.732, 24.748], [0.404, 1.544, 20.585], [9.307, 5.363, 23.28], [2.307, 5.369, 23.285], [4.236, 6.975, 20.69], [5.78, 6.41, 16.229], [5.81, 3.929, 24.819], [0.961, 8.702, 18.101], [2.323, 0.634, 21.005], [5.805, 6.735, 24.747], [0.559, 1.534, 22.814], [7.557, 2.78, 24.397], [2.545, 5.639, 21.16], [5.681, 5.467, 21.156], [9.306, 9.173, 24.806], [4.609, 1.819, 13.652], [1.559, 8.306, 16.254], [9.308, 0.119, 23.289], [2.786, 8.378, 20.268], [7.555, 6.776, 22.792], [4.269, 1.705, 20.643], [2.939, 0.025, 12.237], [3.495, 0.343, 14.086], [1.432, 5.264, 14.784], [2.066, 1.533, 14.138], [4.72, 6.458, 13.963], [5.852, 0.253, 21.167], [7.962, 7.439, 15.912], [0.059, 7.299, 15.582], [4.272, 0.448, 19.023], [0.068, 3.232, 14.279], [3.687, 4.22, 14.459], [3.408, 3.173, 11.944], [0.26, 7.557, 20.409], [9.005, 1.498, 17.379], [9.684, 3.691, 17.331], [9.198, 5.57, 21.129], [0.787, 0.701, 18.861], [0.272, 1.664, 13.666], [4.83, 9.626, 13.367], [10.324, 0.475, 14.829], [5.733, 4.111, 18.289]]}, "structure_after_r2SCAN": {"cell_angstrom": [10.5, 10.5, 30.0], "elements": "O O Si Si Si Si O Si O O O Si O O O O O O O O Si Si Si Si O O O O O O O Si O O O O O O Si O Si O O O Si Si Si Si O O Si Si Si O O O Si O O O O O O Si Si Si O O O O O O Hf O O O Hf O Hf O O Hf Hf O Hf O O O O Hf O Hf Hf O O O O O O O O O O O O O O O O Hf O O Hf Hf O Hf O O O O Hf Hf Hf O Hf Hf Hf Hf O O O O O O Hf O O O O Hf Hf O O Hf O Tc Sr O Sr O Sr O O O O O Sr Sr O O O Tc O O Sr", "tags": "010000111110011101010010010000100010011011011011111011111011000100110000112111222221222122211122112221212111111212222112121212211211222112112121111111111111111111111", "positions_angstrom": [[1.488, 1.186, 6.98], [4.02, 1.605, 9.908], [5.208, 3.607, 6.324], [2.001, 6.512, 8.545], [0.108, 1.765, 7.675], [2.524, 10.424, 6.754], [10.529, 3.629, 11.249], [8.137, 0.94, 12.027], [5.745, 4.19, 12.591], [3.91, 7.734, 11.893], [7.127, 2.171, 11.839], [10.142, 4.735, 7.974], [2.964, 9.984, 8.273], [9.842, 8.651, 10.104], [4.71, 9.585, 10.242], [7.605, 10.241, 12.963], [0.076, 7.246, 5.181], [9.353, 8.34, 12.686], [6.92, 10.474, 6.193], [2.416, 5.833, 12.722], [5.449, 0.636, 6.527], [6.545, 5.991, 6.466], [4.408, 3.359, 13.191], [3.738, 6.014, 6.189], [5.057, 3.62, 7.941], [6.699, 4.001, 10.018], [7.717, 6.801, 5.71], [5.443, 2.107, 5.847], [2.614, 6.814, 5.357], [1.752, 9.341, 5.822], [2.36, 6.89, 10.039], [5.653, 4.68, 9.004], [9.348, 0.839, 7.165], [1.266, 7.563, 7.549], [7.384, 8.536, 10.967], [9.539, 5.99, 7.154], [3.376, 6.123, 7.774], [1.168, 1.392, 11.699], [9.527, 4.829, 10.863], [9.103, 8.836, 6.296], [4.243, 9.296, 11.752], [0.078, 1.683, 9.287], [10.342, 3.314, 7.194], [9.434, 1.544, 12.766], [6.948, 3.746, 11.591], [9.23, 7.217, 6.11], [3.565, 3.13, 10.328], [7.734, 8.635, 12.6], [4.308, 4.574, 9.972], [9.187, 4.595, 9.288], [0.827, 2.451, 10.498], [4.172, 0.146, 9.152], [2.44, 6.992, 11.676], [8.259, 4.645, 11.869], [10.139, 6.276, 11.16], [1.3, 8.152, 11.917], [10.291, 7.864, 11.465], [7.96, 9.428, 8.39], [2.071, 3.13, 9.752], [8.456, 0.368, 10.549], [6.523, 4.466, 5.898], [3.907, 4.44, 5.761], [3.986, 0.092, 6.007], [8.38, 9.363, 9.944], [1.427, 7.761, 5.932], [8.323, 10.082, 6.963], [7.046, 7.651, 13.604], [2.755, 9.721, 14.762], [5.176, 6.732, 5.999], [1.083, 5.178, 8.585], [6.45, 5.825, 8.117], [5.37, 0.556, 8.146], [7.412, 9.229, 19.241], [6.912, 2.866, 19.887], [8.477, 4.376, 22.511], [10.225, 0.547, 20.689], [8.307, 6.554, 20.147], [9.861, 2.69, 19.218], [8.478, 8.156, 23.89], [1.483, 6.91, 22.308], [4.978, 4.381, 22.52], [6.728, 5.492, 22.794], [4.976, 8.159, 23.896], [5.02, 0.295, 15.365], [6.728, 0.248, 22.803], [1.478, 4.38, 22.52], [10.228, 1.61, 24.283], [7.316, 2.19, 16.471], [3.227, 1.615, 24.29], [4.978, 2.911, 23.914], [6.728, 1.612, 24.28], [3.128, 4.832, 19.079], [8.441, 1.634, 20.175], [4.391, 3.264, 19.04], [3.228, 9.308, 24.327], [3.228, 4.06, 24.333], [4.58, 6.062, 18.327], [7.026, 9.154, 16.911], [10.224, 4.056, 24.332], [1.481, 9.634, 22.51], [4.97, 1.662, 22.327], [9.099, 8.3, 19.432], [3.226, 6.865, 24.274], [6.53, 7.45, 18.647], [8.476, 1.658, 22.325], [6.733, 8.26, 20.845], [3.552, 6.914, 15.812], [8.666, 5.515, 18.392], [4.111, 9.179, 17.04], [6.431, 0.578, 16.944], [1.58, 5.864, 18.292], [4.966, 6.91, 22.31], [10.486, 4.61, 18.625], [1.48, 8.158, 23.895], [6.73, 9.304, 24.322], [3.228, 0.254, 22.808], [8.478, 9.63, 22.504], [1.625, 3.647, 19.744], [8.109, 0.541, 18.434], [4.976, 9.635, 22.51], [5.283, 7.458, 17.014], [1.478, 2.911, 23.915], [3.247, 10.071, 18.646], [10.229, 6.86, 24.262], [1.304, 1.728, 20.112], [10.228, 5.491, 22.794], [3.227, 5.498, 22.799], [5.128, 7.112, 20.259], [6.387, 6.27, 15.97], [6.731, 4.057, 24.333], [1.682, 8.91, 17.966], [3.223, 0.792, 20.517], [6.726, 6.863, 24.261], [1.48, 1.662, 22.328], [8.478, 2.909, 23.911], [3.409, 5.802, 20.705], [6.6, 5.593, 20.655], [10.226, 9.301, 24.32], [4.876, 1.812, 13.449], [2.156, 8.281, 16.175], [10.229, 0.248, 22.803], [3.748, 8.562, 19.848], [8.476, 6.904, 22.306], [5.195, 1.858, 20.181], [3.156, -0.107, 12.209], [3.949, 0.279, 13.973], [1.711, 5.129, 15.128], [2.442, 1.534, 13.964], [5.006, 6.327, 13.855], [6.774, 0.378, 20.65], [8.567, 7.356, 15.756], [0.594, 7.335, 15.565], [5.156, 0.651, 18.5], [0.385, 3.079, 14.239], [3.916, 4.111, 14.474], [3.422, 3.195, 11.927], [1.16, 7.702, 20.03], [9.92, 1.702, 16.915], [10.684, 3.933, 16.811], [10.105, 5.706, 20.596], [1.738, 0.989, 18.354], [0.657, 1.584, 13.511], [5.146, 9.564, 13.126], [10.73, 0.368, 14.642], [6.574, 4.312, 17.834]]}, "run_times": ["melt and quench of 2 cells with the learned potential PET-MAD, 64 runs (165 atoms): 2,570 to 5,866 s each on 4 vCPUs (AMD EPYC, Intel Xeon).", "r²SCAN relaxation, 127 runs (165 atoms): 171 to 1,228 s each on 16 vCPUs (AMD EPYC, Intel Xeon).", "HSE06 single point, 4 runs (165 atoms): 699 to 2,235 s each on 16 vCPUs (AMD EPYC, Intel Xeon)."]}